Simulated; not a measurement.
{"formula": "BaAgInTe3", "space_group": "P2_1/m", "property": "electric field gradients and quadrupole couplings", "method": {"name": "r²SCAN+rVV10", "program": "dft", "known_error": "In our tests on 74 crystals, 83 quadrupole couplings of various elements lay typically 10% from the measured ones, and within 25% four times in five, though small ones can be far off."}, "notes": ["The gradients are for atoms at rest. Vzz is the tensor's principal value of largest size. A coupling is the size of eQVzz/h, for the isotope's tabulated quadrupole moment Q (Stone, IAEA, INDC(NDS)-0833, 2021). A site's number counts its element's sites in the structure's order.", "Spin–orbit coupling is left out, which can move the gradients at and beside In and Te. In our tests it moved some heavy elements' by next to nothing, and Bi's in Bi₂Se₃ by over half.", "The remaining notes are on the crystal's structure and ground state.", "r²SCAN+rVV10 puts Cu's and Ag's filled d levels too high, so such a compound's gap is typically 0.6 to 1.1 eV too narrow, and can close.", "With spin–orbit coupling a gap in r²SCAN+rVV10 is usually too narrow, so it needn't be nearer the real one than the gap without."], "caution": "Some of these results are doubtful; see the notes after them.", "values": {"sites": {"Ag": {"Vzz_1e21_V_per_m2": -2.77, "asymmetry": 0.36}, "Ba": {"Vzz_1e21_V_per_m2": 3.38, "asymmetry": 0.35, "isotope": "137Ba", "quadrupole_coupling_size_MHz": 19.3, "highest_NQR_line_MHz": 9.85}, "In": {"Vzz_1e21_V_per_m2": -6.81, "asymmetry": 0.54, "Vzz_axis": "at 24° to its shortest bond (to Te)", "isotope": "115In", "quadrupole_coupling_size_MHz": 127, "highest_NQR_line_MHz": 20.7}, "Te1": {"Vzz_1e21_V_per_m2": 36.2, "asymmetry": 0.81}, "Te2": {"Vzz_1e21_V_per_m2": -34.5, "asymmetry": 0.77}, "Te3": {"Vzz_1e21_V_per_m2": 18.6, "asymmetry": 0.41}}}, "structure": {"cell": {"a": 8.819, "b": 4.626, "c": 10.461, "beta": 98.12}, "sites": [["Ag", "2e", 0.086, 0.25, 0.4691], ["Ba", "2e", 0.3681, 0.25, 0.2303], ["In", "2e", 0.2154, 0.25, 0.805], ["Te", "2e", 0.3929, 0.25, 0.6085], ["Te", "2e", 0.697, 0.25, 0.0396], ["Te", "2e", 0.9113, 0.25, 0.6885]], "relaxed_in": "r²SCAN+rVV10", "starting_structure": "a calculated one from the Alexandria database"}, "ground_state": {"method": "r²SCAN+rVV10", "program": "dft", "energy_above_hull_meV_per_atom": 55, "magnetic_order": "none"}, "notes_on_the_results": {"notes": ["By Löwdin's projections, In's p orbital along the axis of Vzz holds 0.61 electrons, and the two across it 0.57 each on average. These counts move charge from anions to cations, so they compare only between sites with like neighbours, and to about 0.03 electron. In our tests an imbalance of under 0.2 electron followed the gradient poorly.", "Where the asymmetry is near 1, Vzz's sign and axis say little."]}, "run_times": {"this_property": ["r²SCAN+rVV10 single point with electric field gradients (12 atoms, 96 k-points): 11 s on 16 vCPUs (AMD EPYC).", "r²SCAN+rVV10 single point (12 atoms, 96 k-points): 19 s on 16 vCPUs (AMD EPYC).", "Together these used 8.0 vCPU-minutes."]}}